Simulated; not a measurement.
{"formula": "C18H26CuN4O4S2", "space_group": "P-1", "property": "orbital make-up of the electronic states", "method": {"name": "r²SCAN+rVV10, with Löwdin's projections of the states", "program": "our DFT code", "known_error": "In our tests on 61 crystals, our DFT code and VASP agreed within 0.05 eV on a centre and 1 point on a share nine times in ten, but another choice of orbitals often changes a share by 10 to 60% of itself, and typically moves a centre by 0.1 eV, or by 0.3 for an early metal's d and 0.7 for a metal's p."}, "notes": ["Our DFT code projects the states on free atoms' orbitals, made orthogonal by Löwdin's method, and our own script averages over energy, so counts and shares are approximate.", "A shell's centre is the mean energy of the middle 80% of its filled states, over all its element's atoms, and its marks are the means around their 10% and 90% points. Its count includes its share of the bonds, so a formally empty shell has one too.", "Energies are from the valence-band top, and states are counted down to −12 eV. A shell may have gaps between its marks, so its centre is a mean and needn't be a level. Weight in a distant band can pull a mark far out, and the centre too.", "The shares of the highest filled and the lowest empty state are means over any states that are degenerate with them. Those within 0.3 eV can differ, since a flatter band nearby can outweigh that state.", "The rest of the states lies in shells that aren't named, such as most elements' outer s, or in no orbital, as between the atoms. Most metals' empty p shells aren't projected on, so their neighbours' counts and shares take in part of that weight.", "The remaining notes are on the crystal's structure and ground state.", "Without a U, the gap in r²SCAN+rVV10 of a compound with moments on an open d shell can be several times too narrow.", "r²SCAN+rVV10 can choose the wrong magnetic order, or give one to a crystal that really has none."], "caution": "Some of these results are doubtful; see the notes after them.", "structure": {"cell": {"a": 5.476, "b": 7.681, "c": 12.61, "alpha": 75.69, "beta": 86.37, "gamma": 70.91}, "sites": [["N", "2i", 0.1051, 0.7937, 0.921], ["N", "2i", 0.2547, 0.0944, 0.8984], ["H", "2i", 0.0339, 0.269, 0.0749], ["H", "2i", -0.0179, 0.982, 0.7706], ["H", "2i", 0.0653, 0.2001, 0.5988], ["H", "2i", 0.1662, 0.4979, 0.1614], ["H", "2i", 0.3676, 0.1687, 0.5344], ["H", "2i", 0.2663, 0.6904, 0.9583], ["H", "2i", 0.2401, 0.7742, 0.7605], ["H", "2i", 0.1871, 0.0196, 0.5273], ["H", "2i", 0.3827, 0.2637, 0.3283], ["H", "2i", 0.3337, 0.6256, 0.5036], ["H", "2i", 0.3791, 0.0668, 0.7373], ["H", "2i", 0.4449, 0.6042, 0.3269], ["H", "2i", 0.4566, 0.125, 0.1551], ["Cu", "1a", 0, 0, 0], ["C", "2i", 0.0395, 0.303, 0.4242], ["C", "2i", 0.056, 0.4687, 0.2343], ["C", "2i", 0.1717, 0.1658, 0.5265], ["C", "2i", 0.1768, 0.3381, 0.3283], ["C", "2i", 0.1628, 0.8798, 0.8088], ["C", "2i", 0.2088, 0.4358, 0.7653], ["C", "2i", 0.2246, 0.5997, 0.5773], ["C", "2i", 0.3542, 0.98, 0.8178], ["C", "2i", 0.3491, 0.4699, 0.6712], ["O", "2i", 0.2914, 0.3523, 0.9758], ["O", "2i", 0.361, 0.789, 0.1419], ["S", "2i", 0.3652, 0.2627, 0.8842]], "relaxed_in": "r²SCAN+rVV10", "starting_structure": "a measured one from the Crystallography Open Database"}, "values": {"filled_shells": {"N 2p": {"electrons_per_atom": 4.0, "centre_eV": -5.02, "lower_mark_eV": -9.3, "upper_mark_eV": -0.7}, "H 1s": {"electrons_per_atom": 0.7, "centre_eV": -6.42, "lower_mark_eV": -10.6, "upper_mark_eV": -3.5}, "Cu 3d": {"electrons_per_atom": 9.3, "centre_eV": -2.08, "lower_mark_eV": -4.3, "upper_mark_eV": -0.6}, "C 2p": {"electrons_per_atom": 2.9, "centre_eV": -5.72, "lower_mark_eV": -9.9, "upper_mark_eV": -2.2}, "O 2p": {"electrons_per_atom": 4.9, "centre_eV": -4.07, "lower_mark_eV": -7.6, "upper_mark_eV": -2.2}, "S 3p": {"electrons_per_atom": 1.5, "centre_eV": -7.66, "lower_mark_eV": -10.8, "upper_mark_eV": -4.6}}, "shares_within_0.3_eV_of_the_valence_band_top_percent": {"N 2p": 44, "Cu 3d": 31, "O 2p": 5, "C 2p": 5, "H 1s": 4, "S 3p": 1, "the rest": 10}, "shares_within_0.3_eV_of_the_conduction_band_bottom_percent": {"Cu 3d": 55, "N 2p": 24, "C 2p": 4, "O 2p": 3, "H 1s": 2, "S 3p": 2, "the rest": 11}, "shares_of_the_highest_filled_state_percent": {"N 2p": 44, "Cu 3d": 32, "O 2p": 5, "C 2p": 4, "H 1s": 4, "S 3p": 1, "the rest": 11}, "shares_of_the_lowest_empty_state_percent": {"Cu 3d": 56, "N 2p": 24, "O 2p": 3, "C 2p": 3, "H 1s": 2, "S 3p": 2, "the rest": 11}, "other_spins_edge_below_the_valence_band_top_eV": 0.25, "other_spins_edge_above_the_conduction_band_bottom_eV": 1.02, "top_and_bottom_have_opposite_spins": true}, "ground_state": {"method": "r²SCAN+rVV10", "program": "our DFT code", "energy_above_hull_meV_per_atom": 198, "magnetic_order": "ferromagnetic", "kind_of_order_is_decided_in_this_method": false}, "notes_on_the_results": {"notes": ["What a shell has below the lowest energy that is counted, as in the 2s bands of N, O and F, is left out, so its count can be short. That limit may run through a band here, so the marks and centres of H 1s and S 3p may depend on it.", "The remaining notes are on the crystal's structure and ground state.", "Its volume ends 8% smaller than in the measured structure from which it began. The calculation leaves out thermal and zero-point expansion.", "The magnetic order is undecided, since the lowest states are too close to rank with confidence."]}, "run_times": {"this_property": ["Our DFT code, r²SCAN+rVV10 single point with density of states (55 atoms, 60 k-points, 440-point k-mesh for the density of states, spin-polarised): 5.2 min on 16 vCPUs (AMD EPYC)."]}}